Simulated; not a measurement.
{"formula": "Ca2PtGe3", "space_group": "Fmmm", "property": "optical response and colour of a metal", "method": {"name": "r²SCAN", "program": "dft", "known_error": "In our tests on 21 metals, its reflectance near 633 nm missed the measured one by 4 percentage points in the median, but by 19 to 28 in copper, TiN and AuAl₂, and in an earlier test by 38 in VN."}, "notes": ["The spectrum is that of independent particles, without local fields or spin–orbit coupling. The free electrons' damping isn't calculated, but taken as 0.1 eV. The transitions between bands are smeared by 0.1 eV, and their lifetimes, which would smooth peaks and dips, are left out.", "A reflectance is a flat surface's at normal incidence, and the colour is that of its mirror reflection in daylight. They and ε are means over polarisations. The film is free-standing and has that mean ε, and the sunlight is AM1.5G. The sphere is far smaller than the wavelength, and a value for a range is a mean over photon energy. The dip is the lowest clear local minimum from 390 to 750 nm, and its place is only rough.", "The lowest plasmon is taken as the first energy at which ε₁ rises through zero with an ε₂ under 2, or under 5 if that zero is sharp. The strongest peak of energy loss can lie far higher. Over 8 eV ε₁ often grazes zero, so the plasmon can be many eV wide, and another zero could have counted. Its energy hasn't been tested against measurement."], "structure": {"cell": {"a": 8.436, "b": 8.592, "c": 14.608}, "sites": [["Ca", "8f", 0.25, 0.25, 0.25], ["Ca", "8h", 0, 0.2426, 0], ["Pt", "8i", 0, 0, 0.167], ["Ge", "8i", 0, 0, 0.3323], ["Ge", "16n", 0.249, 0, 0.084]], "relaxed_in": "r²SCAN", "starting_structure": "a calculated one from the Alexandria database"}, "values": {"unscreened_plasma_energy_of_free_electrons_eV": 3.24, "least_unscreened_plasma_energy_over_polarisations_eV": 2.44, "polarisation_of_plasmon_and_onset": "along c", "lowest_plasmon_eV": 14.7, "interband_onset_eV": null, "reflectance_percent": {"450 nm": 42, "550 nm": 45, "633 nm": 38, "650 nm": 37}, "permittivity_at_633_nm": {"ε1": 12, "ε2": 12}, "dip_in_reflectance": {"wavelength_nm": 740, "reflectance_percent": 33}, "interband_ε2": {"0.5 eV": 35, "0.75 eV": 29, "1 eV": 19, "1.25 eV": 11, "1.5 eV": 8.9, "2 eV": 13, "3 eV": 12, "5 eV": 6.0}, "colour_CIELAB": {"L*": 72, "a*": -7, "b*": 0, "C*": 7}, "sunlight_absorbed_by_an_opaque_piece_percent": 55, "daylight_through_a_10_nm_film_percent": 26, "width_of_hyperbolic_range_eV": 0.0, "absorption_of_a_small_sphere_in_water_um2_per_um3": {"400 to 700 nm": 12, "700 to 1350 nm": 8.5}, "mean_interband_ε2_from_800_to_2500_nm": 20}, "ground_state": {"method": "r²SCAN", "program": "dft", "energy_above_hull_meV_per_atom": 11, "magnetic_order": "none"}, "notes_on_the_results": {"notes": ["The free electrons' plasma energy is 3.24 eV (3.4 along a, 2.4 along b and 3.7 along c). The plasmon is given for light polarised along c, where the crystal conducts best. That polarisation's ε₁ first rises through zero at 1.35 eV, but with an ε₂ of 12 that is too damped to count as a plasmon. The lowest zero that is sharp, or has little loss, is the plasmon at 14.70 eV.", "Up to 8 eV, the mean ε₂ of the transitions between bands has a local peak of 19 at 2.3 eV. For light polarised along c, the ε₂ of the transitions between bands is already over 1 at 0.3 eV, the lowest energy that is looked at, so no onset is given. A clear window, in which it stays under 1 just above the plasmon, is looked for only where the plasmon lies under 5 eV.", "At 633 nm, by axis, ε is 13 + 15i along a, 6.5 + 4.9i along b and 15 + 15i along c. Depending on the polarisation, it reflects 45% along a, 26% along b and 45% along c, a contrast of 19 points.", "Between 0.5 and 5 eV, a small sphere of it in water absorbs with its most prominent peak at 1.37 eV, where its cross-section for each volume is 10 μm² per μm³ and ε is −3.0 + 13i for the polarisation that absorbs most. By 5 eV that cross-section has risen further, to 68. The sphere's plasmon needs ε₁ near −3.5 and a small ε₂.", "From 3.49 eV to 7.56 eV, ε₁ is negative for one polarisation and positive for another, and that is the widest of several such stretches. But to count as hyperbolic it has to be larger in size than ε₂ in both, and no such range is 0.05 eV wide. Within that stretch it comes nearest at 5.84 eV, where ε is −2.3 + 6.8i along a, 2.7 + 5.6i along b and −3.1 + 5.9i along c.", "The remaining notes are on the crystal's structure and ground state.", "The crystal lies 11 meV per atom above another structure of this formula, one from OQMD in space group P6/mmm."]}, "run_times": {"this_property": ["r²SCAN single point with independent-particle optics (12 atoms, 243 k-points, 186 bands, k·p interpolation between the k-points): 3.1 min on 4 vCPUs (AMD EPYC)."]}}